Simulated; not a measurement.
{"formula": "LiVS2", "space_group": "P-3m1", "property": "plasma frequency and Fermi velocity", "method": {"name": "r²SCAN", "program": "The DFT code and BoltzTraP2 26.3.1", "known_error": "In our tests on 28 metals, its plasma frequencies missed the measured ones by 13% in the median and were mostly too high, most of all in the magnets Fe and FeSn, at 1.7 and 2.6 times the measured."}, "notes": ["BoltzTraP2 interpolated the bands from 1159 irreducible k-points. The sums over the Fermi surface are at 300 K, without spin–orbit coupling, averaged over magnetic domains. The plasma frequency is Drude's, unscreened. All electrons are taken to have one mean free path λ, which isn't calculated. Correlations that make electrons heavier are left out.", "These are the figures of the magnetic order that is given, and can change much with that order.", "The remaining notes are on the crystal's structure and ground state.", "r²SCAN can give a metal moments that are too large, or that the real one lacks, and can choose the wrong order."], "caution": "Some of these results are doubtful; see the notes after them.", "values": {"plasma_frequency_eV": 0.53, "rms_fermi_velocity_1e5_m_per_s": 1.38, "resistivity_times_mean_free_path_1e-16_ohm_m2": 262, "lowest_plasma_frequency_eV": 0.38, "highest_plasma_frequency_eV": 0.59, "resistivity_times_mean_free_path_along_best_axis_1e-16_ohm_m2": 217, "resistivity_times_mean_free_path_along_worst_axis_1e-16_ohm_m2": 441}, "structure": {"cell": {"a": 3.454, "c": 6.105}, "sites": [["Li", "1a", 0, 0, 0], ["V", "1b", 0, 0, 0.5], ["S", "2d", "1/3", "2/3", 0.2693]], "relaxed_in": "r²SCAN", "starting_structure": "a measured one from the Crystallography Open Database"}, "ground_state": {"method": "r²SCAN", "program": "dft", "energy_above_hull_meV_per_atom": 0, "magnetic_order": "antiferromagnetic", "kind_of_order_is_decided_in_this_method": false}, "notes_on_the_results": {"notes": ["The plasma frequency is 0.59 eV in the ab plane and 0.38 along c, with a root mean square of 0.53.", "The resistivity times λ is 217 × 10⁻¹⁶ Ω m² in the ab plane and 441 along c, with a harmonic mean of 262.", "In this method it has few carriers, whose number rests on a slight overlap of the bands, so these figures are only rough.", "The remaining notes are on the crystal's structure and ground state.", "The magnetic order is undecided, since the states that were compared may fill their orbitals differently.", "In its magnetic order, a distortion strains the crystal by up to 1.0%, which is averaged out in the structure that is given.", "The ground state's bands, in r²SCAN, touch or overlap only slightly, and that functional can close a real gap."]}, "run_times": {"this_property": ["r²SCAN single point with band energies, 5 runs (8 atoms, 2,304 k-points, spin-polarised): from 27 s (bands at 168 k-points) to 41 s (bands at 320 k-points) on 16 vCPUs, summing to 2.9 min.", "BoltzTraP2, band interpolation and Boltzmann transport, 3 runs (8 atoms, 6 bands): from 3 s (428 irreducible k-points) to 8 s (1,159 irreducible k-points) on 4 vCPUs, summing to 16 s.", "Together these used 47 vCPU-minutes."]}}